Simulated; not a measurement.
{"formula": "Li6WP4", "space_group": "P6_3mc", "property": "electric field gradients and quadrupole couplings", "method": {"name": "r²SCAN", "program": "dft", "known_error": "In our tests on 74 crystals, 83 quadrupole couplings of various elements lay typically 10% from the measured ones, and within 25% four times in five, though small ones can be far off."}, "notes": ["The gradients are for atoms at rest. Vzz is the tensor's principal value of largest size. A coupling is the size of eQVzz/h, for the isotope's tabulated quadrupole moment Q (Stone, IAEA, INDC(NDS)-0833, 2021). A site's number counts its element's sites in the structure's order.", "Spin–orbit coupling is left out, which can move the gradients at and beside W. In our tests it moved some heavy elements' by next to nothing, and Bi's in Bi₂Se₃ by over half.", "We haven't compared a gradient at W with measurement, so the known error doesn't cover it.", "The remaining notes are on the crystal's structure and ground state.", "The gap in r²SCAN is typically 20 to 30% too narrow, by our tests."], "structure": {"cell": {"a": 8.299, "c": 6.503}, "sites": [["Li", "6c", 0.1555, 0.8445, 0], ["Li", "6c", 0.4643, 0.5357, 0.3445], ["W", "2b", "1/3", "2/3", 0.7194], ["P", "2b", "1/3", "2/3", 0.0719], ["P", "6c", 0.1827, 0.8173, 0.6093]], "relaxed_in": "r²SCAN", "starting_structure": "a guess, made by putting other elements into another crystal's structure, and relaxing or resizing it with learned potentials"}, "values": {"sites": {"Li1": {"Vzz_1e21_V_per_m2": 0.034, "asymmetry": 0.21, "Vzz_axis": "at 78° to its shortest bond (to P)", "isotope": "7Li", "quadrupole_coupling_size_MHz": 0.033, "highest_NQR_line_MHz": 0.017}, "Li2": {"Vzz_1e21_V_per_m2": -0.053, "asymmetry": 0.64, "Vzz_axis": "at 65° to its shortest bond (to P)", "isotope": "7Li", "quadrupole_coupling_size_MHz": 0.051, "highest_NQR_line_MHz": 0.027}, "W": {"Vzz_1e21_V_per_m2": 0.054, "asymmetry": 0.0}, "P1": {"Vzz_1e21_V_per_m2": -2.98, "asymmetry": 0.0}, "P2": {"Vzz_1e21_V_per_m2": -3.75, "asymmetry": 0.31}}}, "ground_state": {"method": "r²SCAN", "program": "dft", "energy_above_hull_meV_per_atom": 9, "magnetic_order": "none"}, "run_times": {"this_property": ["r²SCAN single point with electric field gradients (22 atoms, 150 k-points): 33 s on 4 vCPUs (Intel Xeon)."]}}